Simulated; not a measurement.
{"formula": "Ca2TaVO6", "space_group": "P-1", "property": "electronic permittivity and Born charges", "method": {"name": "HSE06 perturbation theory, with the ions held, on the structure from r²SCAN+U (U = 1 eV on V), in its magnetic order", "program": "dft", "known_error": "In our tests of HSE06 on 15 magnetic insulators, beside four in which it gave no value or didn't finish, the electronic permittivity was typically 6% from the measured one, and no crystal's mean error was much over 10%, except in two compounds of Eu, whose values were 20 and 51% too high."}, "notes": ["The indices and the reflectance, at normal incidence, hold well below the gap and above the vibrations, and the polarisability is by Clausius and Mossotti's relation. A single permittivity is a mean over directions, and the single index and the reflectance follow from the mean electronic permittivity. The principal indices are listed lowest first, and the birefringence is their spread.", "Tensors have x along a and y in the plane of a and b, and a Born tensor is that of the atom at its site's listed position, with a row for each direction of the field. An element's sites are numbered in the structure's order.", "The structure's stability wasn't tested in HSE06.", "The values leave out spin–orbit coupling.", "The remaining notes are on the crystal's structure and ground state.", "In our tests on oxides, the gap in r²SCAN with a U missed measured ones by 0.5 eV on average, and was about as often too wide as too narrow.", "r²SCAN+U can choose the wrong magnetic order, or give one to a crystal that really has none.", "With a U, an order of the d orbitals can distort a crystal far more than it really does."], "caution": "Some of these results are doubtful; see the notes after them.", "values": {"electronic_permittivity": 4.53, "refractive_index": 2.13, "principal_refractive_indices": [2.093, 2.108, 2.183], "birefringence": 0.09, "reflectance_below_the_gap": 0.13, "electronic_polarisability_Å3_per_formula_unit": 15.1, "electronic_permittivity_tensor": [[4.38, -0.01, 0], [-0.01, 4.44, 0.02], [0, 0.02, 4.76]], "born_charges_e": [{"site": "Ca1", "mean": 2.47, "tensor": [[2.32, -0.06, 0], [-0.2, 2.66, 0.02], [0, 0.02, 2.42]]}, {"site": "Ca2", "mean": 2.42, "tensor": [[2.65, 0.19, 0], [0.13, 2.21, 0.01], [-0.01, -0.02, 2.39]]}, {"site": "Ta1", "mean": 6.84, "tensor": [[6.71, 0.32, 0.73], [-0.37, 6.92, 0.11], [-0.44, -0.08, 6.9]]}, {"site": "Ta2", "mean": 6.84, "tensor": [[6.74, 0.45, -0.76], [-0.27, 6.86, -0.04], [0.39, 0.21, 6.93]]}, {"site": "V1", "mean": 3.98, "tensor": [[3.47, -0.74, -0.13], [-0.34, 3.88, 0.05], [0.5, -0.29, 4.59]]}, {"site": "V2", "mean": 4.01, "tensor": [[3.79, 0.29, 0.1], [0.64, 3.6, 0.34], [-0.59, 0.12, 4.63]]}, {"site": "O1", "mean": -2.8, "tensor": [[-1.81, 0.01, 0.01], [0.11, -1.58, 0.02], [0.01, 0, -5.02]]}, {"site": "O2", "mean": -2.53, "tensor": [[-2.58, -1.22, -0.22], [-1.1, -3.26, -0.34], [-0.09, -0.24, -1.75]]}, {"site": "O3", "mean": -2.65, "tensor": [[-2.75, -1.38, 0.14], [-1.28, -3.32, 0.22], [0.11, 0.18, -1.87]]}, {"site": "O4", "mean": -2.5, "tensor": [[-3.11, 1.05, 0.19], [1.24, -2.68, -0.1], [0.12, -0.04, -1.71]]}, {"site": "O5", "mean": -2.63, "tensor": [[-3.17, 1.27, -0.1], [1.4, -2.89, 0.02], [-0.11, -0.02, -1.83]]}, {"site": "O6", "mean": -2.61, "tensor": [[-1.9, -0.02, 0.01], [-0.13, -1.77, -0.08], [0.04, 0.14, -4.15]]}]}, "structure": {"cell": {"a": 5.434, "b": 5.595, "c": 7.693, "alpha": 90.08, "beta": 90.12, "gamma": 90.15}, "sites": [["Ca", "2i", 0.0089, 0.5409, 0.2499], ["Ca", "2i", 0.4867, 0.0611, 0.2505], ["Ta", "1a", 0, 0, 0], ["Ta", "1b", 0, 0, 0.5], ["V", "1e", 0.5, 0.5, 0], ["V", "1h", 0.5, 0.5, 0.5], ["O", "2i", 0.0928, 0.0279, 0.7502], ["O", "2i", 0.1965, 0.2865, 0.0489], ["O", "2i", 0.1995, 0.2899, 0.4537], ["O", "2i", 0.289, 0.802, 0.4545], ["O", "2i", 0.2917, 0.7982, 0.0446], ["O", "2i", 0.4172, 0.5239, 0.75]], "relaxed_in": "r²SCAN+U (U = 1 eV on V)", "starting_structure": "a calculated one from the Materials Project"}, "ground_state": {"method": "r²SCAN+U", "program": "dft", "energy_above_hull_meV_per_atom": 14, "magnetic_order": "antiferromagnetic"}, "notes_on_the_results": {"notes": ["Where the gap without exact exchange is narrow or closed, as it is here, HSE06's electronic permittivity can be far off.", "The remaining notes are on the crystal's structure and ground state.", "The crystal's structure is within 0.1 Å of space group P2_1/m.", "The crystal's relaxation began in space group P2_1/m with 20 atoms in the primitive cell, and didn't keep that symmetry.", "The crystal lies 14 meV per atom above another structure of this formula, one from Alexandria in space group P2_1/c."]}, "run_times": {"this_property": ["HSE06 single point (40 atoms, 16 k-points, spin-polarised): 66 min on 16 vCPUs (Intel Xeon).", "HSE06 DFPT permittivity and Born charges with their ground state (40 atoms, 16 k-points, further k-points of its own for the field's response, spin-polarised): 48 min on 32 vCPUs (Intel Xeon).", "Together these used 43 vCPU-hours."]}}